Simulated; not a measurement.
{"step": "CH3Br* → CH3* + Br*", "face": "C54-TiSi₂(131)", "about": "Part of a network of reactions for the thermal atomic layer deposition of TiSi2 on itself. The slab was cut from the crystal at rev-vdW-DF2's lattice (a = 4.805, b = 8.267, c = 8.541 Å), and is 7.5 Å thick, with its lowest 50% of atoms held and Si and Ti outermost. In rev-vdW-DF2 its surface energy is 10% above that of the lowest face that was tried, (111), at chemical potentials midway between those of the film's equilibria with its two neighbouring solids. In rev-vdW-DF2's tests of this slab with Cl, CO and an adatom, a finer k-mesh than the energies' moved an energy of adsorption by up to 0.01 eV (0.8%), a wider cell (where the site was the same) by 0.008 eV (0.5%), and more held layers by 0.01 eV (0.7%), where the percentages are of those energies' mean size. By rev-vdW-DF2's static energies this ending would take up more Si even at the film's Si-poor limit, so a lone fragment here binds to a face that would probably be partly covered. The film is taken to be this form of the crystal, though it may grow in another, or be amorphous.", "method": "Plane-wave PAW DFT in our DFT code. rev-vdW-DF2 made the structures and vibrations, from starts that learned potentials proposed, and r²SCAN+rVV10, optB88-vdW and RPBE are single points on those structures. optB88-vdW is close kin to rev-vdW-DF2, so their agreement shows little, and RPBE has no dispersion, so it binds large fragments too weakly. A star marks what is adsorbed. Each fragment is alone in its cell on a clean face, where a film that grows is crowded and rough. Energies are electronic, with no zero-point energy unless they say so. The slab is Ti24Si48, with its lowest 36 atoms held, in a cell of 1.11 nm² by 25 Å, with a dipole correction. Its k-mesh is 2×2 shifted for structures and 3×3 shifted for energies, which are extrapolated from a Gaussian smearing of 0.2 eV. Each energy had a search for lower electronic states. rev-vdW-DF2's also tested for a magnet, and the other methods have spin only where it found one. Wavenumbers are with the slab held still, so by the reduced mass the stretch of a bond to one of its atoms is too low, by up to about half where that atom is much the lighter. Reactants and products are each at their lowest found, and apart, from runs that aren't among those timed here. Free molecules and solids were relaxed in rev-vdW-DF2 too, in cells and meshes of their own, and each method has one cutoff for them and the slab. Atoms count as bonded within 1.22 times the sum of their covalent radii plus 0.1 Å, and hollows of different stacking aren't told apart.", "search": "The learned potential PET-MAD began 18 scans and 40 guesses with the bonds half made, and refined the lowest, which it also tried at 24 other places. Another learned potential climbed from 32 copies of the lowest tops. DFT tried 4 of the lowest paths, and a lower one may exist. Moves between sites and conformers are taken to be faster than the step. One calculator jumped between all these structures, which is the likely cause of any warning on its trajectory's energy.", "known_errors": ["Against 15 barriers of small molecules on Ru, Rh, Ir and NiAl, derived from measurements (three are those of functionals that match molecular beams, one of them RPBE), the mean absolute error was 0.41 eV (46% of the mean size) in rev-vdW-DF2, 0.50 (55%) in r²SCAN+rVV10, 0.35 (39%) in optB88-vdW and 0.16 (18%) in RPBE. On average rev-vdW-DF2 put the 7 from the gas 0.56 eV (77%) too low, the 5 splittings on the surface 0.29 eV (31%) too low and the 3 recombinations 0.28 eV (22%) too high. In rev-vdW-DF2, 29 differences between them of over 0.2 eV (0.87 on average) were 58% off, and 86% had the right sign. So rev-vdW-DF2 missed our pass mark (0.2 eV and 25%, with differences under 50% off and 85% right in sign). RPBE met it. Trends between faces are barely tested. No measured case had a halogen, a precursor or a large ligand, or was on Mo or a silicide.", "A random 162 steps were searched again on PET-MAD alone, about three times as hard and from another seed. In rev-vdW-DF2 its top was over 0.1 eV lower (about 14% of a typical barrier) in 24, and that much higher in 11. Only 10 of the lower ones were converged saddles that lead to the products, and those were at most 0.5 eV lower.", "As a test of the program alone, VASP made r²SCAN+rVV10 single points on the same structures for 1099 steps of smaller fragments without spin. Its barriers differed from our DFT code's by a mean 0.004 eV (0.6% of their mean size), and by at most 0.03."], "outcome": "The top is a saddle that was converged on DFT's forces, with a negative curvature along its mode. DFT relaxations from its two sides gave the structures before and after it. Those could stop at 0.05 eV/Å, so either may be a shelf and no true minimum.", "top_above_the_reactants_eV": {"rev-vdW-DF2": 0.51, "r²SCAN+rVV10": 0.53, "optB88-vdW": 0.48, "RPBE": 0.66, "range": "0.18 eV, 33% of their mean size (0.05 eV without RPBE)"}, "top_above_the_free_molecule_eV": {"rev-vdW-DF2": -0.48, "r²SCAN+rVV10": -0.53, "optB88-vdW": -0.56, "RPBE": 0.26, "range": "0.82 eV, 179% of their mean size (0.08 eV without RPBE)", "signs": "differ, but only by RPBE's"}, "reaction_energy_eV": {"rev-vdW-DF2": -1.73, "r²SCAN+rVV10": -1.86, "optB88-vdW": -1.77, "RPBE": -1.59, "range": "0.27 eV, 16% of their mean size (0.13 eV without RPBE)", "signs": "agree"}, "rates": {"about": "By transition-state theory, at kT/h over the highest in free energy of the top and the two sides, with no tunnelling, diffusion or count of equivalent paths. Where two fragments meet, a constant is per site, and is to be multiplied by both coverages. The adsorbate's atoms vibrate harmonically on a rigid slab, with imaginary modes and those under 50 cm⁻¹ raised to that, which understates the entropy of what is loosely bound.", "°C": [200, 300, 400], "forward": {"rev-vdW-DF2_zero_point_change_to_the_top_eV": -0.09, "rev-vdW-DF2_prefactor_over_the_top_at_300_°C_per_s": "2.9e+12", "log10_rate_constant_per_s": {"rev-vdW-DF2": [7.9, 8.8, 9.4], "r²SCAN+rVV10": [7.8, 8.6, 9.3], "optB88-vdW": [8.3, 9.1, 9.6], "RPBE": [6.3, 7.5, 8.3], "range": [2.0, 1.6, 1.3], "range_without_RPBE": [0.5, 0.5, 0.3]}}, "backward": {"rev-vdW-DF2_zero_point_change_to_the_top_eV": -0.05, "rev-vdW-DF2_prefactor_over_the_top_at_300_°C_per_s": "1.7e+13", "log10_rate_constant_per_s": {"rev-vdW-DF2": [-10.2, -6.1, -3.1], "r²SCAN+rVV10": [-11.7, -7.3, -4.2], "optB88-vdW": [-10.2, -6.1, -3.2], "RPBE": [-10.3, -6.1, -3.2], "range": [1.5, 1.2, 1.1], "range_without_RPBE": [1.5, 1.2, 1.1]}}, "from_the_gas": {"about": "Of an ideal gas that is trapped at every collision, and then either leaves or takes this step, on 15 sites a nm².", "collisions_per_site_and_s_at_10_Pa": [8300.0, 7500.0, 6900.0], "log10_chance_per_collision": {"rev-vdW-DF2": [0.0, 0.0, 0.0], "r²SCAN+rVV10": [0.0, 0.0, 0.0], "optB88-vdW": [0.0, 0.0, 0.0], "RPBE": [-5.3, -4.7, -4.3], "range": [5.3, 4.7, 4.3], "range_without_RPBE": [0.0, 0.0, 0.0]}}}, "in_rev-vdW-DF2": {"apart": {"CH3Br*": "Br to 1 Ti", "Br*": "Br to 1 Ti", "CH3*": "C to 1 Si"}, "along_the_path": {"before": {"eV_against_the_top_on_the_structures_mesh": -0.47, "parting_C1–Br5_Å": 1.99, "bonded": "Br to 1 Ti"}, "top": {"eV_against_the_top_on_the_structures_mesh": 0.0, "parting_C1–Br5_Å": 2.38, "bonded": "Br to 1 Ti"}, "after": {"eV_against_the_top_on_the_structures_mesh": -1.96, "parting_C1–Br5_Å": 5.0, "bonded": "C to 1 Ti; Br to 1 Ti"}}, "at_the_top": {"bonds_to_the_slab_Å": {"Br5–Ti(s)": [2.53]}, "own_bonds_Å": {"C1–H2": 1.09, "C1–H3": 1.1, "C1–H4": 1.09, "C1–Br5": 2.38}, "bader_charge_e": -0.42, "bader_charges_e": {"C1": -0.17, "H2": 0.06, "H3": 0.01, "H4": 0.05, "Br5": -0.38}, "work_function_eV": {"clean": 4.38, "with_it": 4.45}, "d_band_centre_of_the_bonded_atoms_when_clean_eV": 0.95, "moment_of_the_cell_μB": 0.65, "largest_move_of_a_slab_atom_Å": 0.14, "wavenumbers_cm-1": "263i 42 47 117 135 191 204 559 713 843 1331 1358 2880 3082 3154", "structure_Å": "C1 0.00 0.00 2.46; H2 0.14 0.31 3.49; H3 -0.46 0.75 1.79; H4 0.67 -0.76 2.06; Br5 -1.96 -1.34 2.42; Ti(s) -2.58 -2.01 0.06"}}, "notes": ["No barrier was sought between the gas and its adsorbed state."], "run_times": ["a search for a fragment's poses with the learned potential PET-MAD (77 atoms): 180 s on 16 vCPUs (AMD EPYC).", "a search for a step's saddles with the learned potential PET-MAD (77 atoms): 828 s on 16 vCPUs (Intel Xeon).", "rev-vdW-DF2 search for a saddle and its ends in our DFT code, with the learned potential PET-MAD choosing the steps, 2 runs (77 atoms): 640 to 752 s each on 16 vCPUs (AMD EPYC, Intel Xeon).", "rev-vdW-DF2 relaxation of a slab in our DFT code (72 atoms): 31 s on 16 vCPUs (AMD EPYC).", "rev-vdW-DF2 single point on a slab in our DFT code, with a search for lower electronic states, 3 runs (72 to 77 atoms): 14 to 798 s each on 16 vCPUs (AMD EPYC, Intel Xeon).", "r²SCAN+rVV10 single point on a slab in our DFT code, with a search for lower electronic states, 2 runs (72 to 77 atoms): 104 to 327 s each on 16 vCPUs (AMD EPYC, Intel Xeon).", "optB88-vdW single point on a slab in our DFT code, with a search for lower electronic states, 2 runs (72 to 77 atoms): 31 to 266 s each on 16 vCPUs (AMD EPYC).", "RPBE single point on a slab in our DFT code, with a search for lower electronic states, 2 runs (72 to 77 atoms): 40 to 261 s each on 16 vCPUs (Intel Xeon).", "searches for saddles and their ends with a learned potential, and not DFT (77 atoms): 25 s on one shared H100.", "rev-vdW-DF2 force constants of an adsorbate by finite differences in our DFT code (77 atoms): 365 s on 16 vCPUs (Intel Xeon)."]}